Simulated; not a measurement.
{"formula": "Sn3As2P", "space_group": "I4/mmm", "property": "orbital make-up of the electronic states", "method": {"name": "r²SCAN, with Löwdin's projections of the states", "program": "our DFT code", "known_error": "In our tests on 61 crystals, our DFT code and VASP agreed within 0.05 eV on a centre and 1 point on a share nine times in ten, but another choice of orbitals often changes a share by 10 to 60% of itself, and typically moves a centre by 0.1 eV, or by 0.3 for an early metal's d and 0.7 for a metal's p."}, "notes": ["Our DFT code projects the states on free atoms' orbitals, made orthogonal by Löwdin's method, and our own script averages over energy, so counts and shares are approximate.", "A shell's centre is the mean energy of the middle 80% of its filled states, over all its element's atoms, and its marks are the means around their 10% and 90% points. Its count includes its share of the bonds, so a formally empty shell has one too.", "Energies are from the Fermi level, and states are counted down to −17 eV. A shell may have gaps between its marks, so its centre is a mean and needn't be a level. Weight in a distant band can pull a mark far out, and the centre too.", "Densities of states are of both spins, and are converged to about 5%, except beside narrow peaks and in dips. Those at the Fermi level are averaged over about 0.1 eV, so beside a steep edge they take in its tail.", "The rest of the states lies in shells that aren't named, such as most elements' outer s, or in no orbital, as between the atoms.", "These states are calculated without spin–orbit coupling, which would split Sn 5p."], "structure": {"cell": {"a": 4.026, "c": 17.053}, "sites": [["Sn", "2a", 0, 0, 0], ["Sn", "4e", 0, 0, 0.3377], ["As", "4e", 0, 0, 0.1665], ["P", "2b", 0, 0, 0.5]], "relaxed_in": "r²SCAN", "starting_structure": "a calculated one from the Alexandria database"}, "values": {"filled_shells": {"Sn 5s": {"electrons_per_atom": 1.6, "centre_eV": -6.85, "lower_mark_eV": -11.3, "upper_mark_eV": -1.7}, "Sn 5p": {"electrons_per_atom": 2.1, "centre_eV": null, "lower_mark_eV": null, "upper_mark_eV": -1.1}, "As 4s": {"electrons_per_atom": 1.7, "centre_eV": -10.88, "lower_mark_eV": -12.7, "upper_mark_eV": -5.1}, "As 4p": {"electrons_per_atom": 3.6, "centre_eV": -3.33, "lower_mark_eV": -7.5, "upper_mark_eV": -1.0}, "P 3p": {"electrons_per_atom": 3.7, "centre_eV": -3.28, "lower_mark_eV": -7.3, "upper_mark_eV": -1.0}}, "states_at_the_fermi_level_per_eV_per_atom": 0.31, "mean_states_per_eV_per_atom_in_ranges_from_the_fermi_level": {"−1.5 to 0 eV": 0.42, "−0.3 to 0 eV": 0.33, "0 to 0.3 eV": 0.34, "0 to 1.5 eV": 0.33}, "shares_at_the_fermi_level_percent": {"Sn 5p": 32, "As 4p": 26, "Sn 5s": 22, "P 3p": 14, "As 4s": 2, "the rest": 4}, "states_at_the_fermi_level_per_eV_per_atom_of_its_element": {"Sn 5s": 0.14, "Sn 5p": 0.2, "As 4s": 0.023, "As 4p": 0.25, "P 3p": 0.26}}, "ground_state": {"method": "r²SCAN", "program": "our DFT code", "energy_above_hull_meV_per_atom": 40, "magnetic_order": "none"}, "notes_on_the_results": {"notes": ["Part of Sn 5p lies far down, among the s bands, which pull its lower mark down to −11.6 eV, and can pull its centre too, which comes out at −4.48 eV, so neither is given as a value.", "Within 1.5 eV of the Fermi level the density of states, per eV and atom and averaged over about 0.1 eV, is highest (0.58) at −1.20 eV. Within 1.5 eV of the Fermi level it is lowest (0.14) at +1.40 eV."]}, "run_times": {"this_property": ["Our DFT code, r²SCAN single point with density of states (6 atoms, 9×9×9 k-mesh, 17×17×17 k-mesh for the density of states): 16 s on 16 vCPUs (AMD EPYC)."]}}